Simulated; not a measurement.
{"formula": "TaIrTe4", "space_group": "Pmn2_1", "property": "plasma frequency and Fermi velocity", "method": {"name": "r²SCAN+rVV10", "program": "The DFT code and BoltzTraP2 26.3.1", "known_error": "In our tests on 28 metals, its plasma frequencies missed the measured ones by 13% in the median and were mostly too high, most of all in the magnets Fe and FeSn, at 1.7 and 2.6 times the measured."}, "notes": ["BoltzTraP2 interpolated the bands from 7590 irreducible k-points. The sums over the Fermi surface are at 300 K, without spin–orbit coupling. The plasma frequency is Drude's, unscreened. All electrons are taken to have one mean free path λ, which isn't calculated. Correlations that make electrons heavier are left out."], "caution": "Some of these results are doubtful; see the notes after them.", "structure": {"cell": {"a": 3.805, "b": 12.533, "c": 13.454}, "sites": [["Ir", "2a", 0, 0.0349, 0], ["Ir", "2a", 0, 0.2537, 0.4928], ["Ta", "2a", 0, 0.5543, 0.0045], ["Ta", "2a", 0, 0.7699, 0.4914], ["Te", "2a", 0, 0.0644, 0.398], ["Te", "2a", 0, 0.1773, 0.8506], ["Te", "2a", 0, 0.3489, 0.1055], ["Te", "2a", 0, 0.3936, 0.6454], ["Te", "2a", 0, 0.5649, 0.3923], ["Te", "2a", 0, 0.694, 0.857], ["Te", "2a", 0, 0.8459, 0.0943], ["Te", "2a", 0, 0.9134, 0.6358]], "relaxed_in": "r²SCAN+rVV10", "starting_structure": "a calculated one from the Materials Project"}, "values": {"plasma_frequency_eV": 0.93, "rms_fermi_velocity_1e5_m_per_s": 2.48, "resistivity_times_mean_free_path_1e-16_ohm_m2": 157, "lowest_plasma_frequency_eV": 0.38, "highest_plasma_frequency_eV": 1.43, "resistivity_times_mean_free_path_along_best_axis_1e-16_ohm_m2": 71.2, "resistivity_times_mean_free_path_along_worst_axis_1e-16_ohm_m2": 601}, "ground_state": {"method": "r²SCAN+rVV10", "program": "dft", "energy_above_hull_meV_per_atom": 0, "magnetic_order": "none"}, "notes_on_the_results": {"notes": ["The plasma frequency is 1.43 eV along a, 0.66 along c and 0.38 along b, with a root mean square of 0.93. On their own k-mesh, these sums have 0.14 states per eV and atom at the Fermi level.", "The resistivity times λ is 71.2 × 10⁻¹⁶ Ω m² along a, 296 along c and 601 along b, with a harmonic mean of 157.", "In this method it has few carriers, whose number rests on a slight overlap of the bands, so these figures are only rough.", "The remaining notes are on the crystal's structure and ground state.", "The ground state's bands, in r²SCAN+rVV10, touch or overlap only slightly, and that functional can close a real gap."]}, "run_times": {"this_property": ["r²SCAN+rVV10 single point with band energies, 27 runs (24 atoms, 90 k-points): from 48 s (bands at 32 k-points) to 11 min (bands at 690 k-points) on 16 vCPUs (AMD EPYC), summing to 2.5 h.", "BoltzTraP2, band interpolation and Boltzmann transport, 6 runs (24 atoms, 8 bands): from 3 s (32 irreducible k-points) to 41 s (2,800 irreducible k-points) on 4 vCPUs (AMD EPYC), summing to 62 s.", "BoltzTraP2, band interpolation and Boltzmann transport (24 atoms, 8 bands, 7,590 irreducible k-points): 3.1 min on 32 vCPUs (Intel Xeon).", "Together these used 41 vCPU-hours."]}}